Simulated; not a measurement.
{"formula": "UH8C14O6", "space_group": "C2/m", "property": "surface energy and band edges", "of": {"face": "(1 0 0)", "termination": "O, with 4 H at 0.59 Å beneath it as cut"}, "method": {"name": "r²SCAN+rVV10 on a slab, with HSE06 for the band edges that are marked so", "program": "dft", "known_error": "In our tests on ten faces, ionisation energies were on average 0.4 eV off in HSE06 and 0.8 in r²SCAN, and up to 1.1 and 1.7 too low (MgO), and seven faces' affinities 0.3 and 0.4 eV off on average, and up to 0.9 and 1.2; the surface energy is untested."}, "notes": ["Layers, chains or molecules can stay where the learned potential left them, with forces under the limit, so the outer atoms' moves are unsure.", "The cut breaks no bond between nearest neighbours.", "The slab is bare and stoichiometric. A learned potential (PET-OMat) chose its cut and starting positions, from which r²SCAN+rVV10 relaxed it, with its middle held. A reconstruction may have been missed.", "The remaining notes are on the crystal's structure and ground state.", "The gap in r²SCAN+rVV10 is typically 20 to 30% too narrow, by our tests.", "With spin–orbit coupling a gap in r²SCAN+rVV10 is usually too narrow, so it needn't be nearer the real one than the gap without."], "values": {"surface_energy_J_per_m2": 0.11, "cleavage_energy_meV_per_A2": 14.3, "ionisation_energy_eV": 6.46, "electron_affinity_eV": 4.8, "ionisation_energy_hse06_eV": 6.76, "electron_affinity_hse06_eV": 4.01, "gap_at_face_eV": 1.66, "tensile_surface_stress_averaged_over_directions_N_per_m": 0.0, "outer_atoms_move_out_from_slab_middle_A": {"O": 0.0}}, "structure": {"cell": {"a": 8.88, "b": 14.51, "c": 5.223, "beta": 106.78}, "sites": [["U", "2a", 0, 0, 0], ["H", "8j", 0.1308, 0.2664, 0.2139], ["H", "8j", 0.1335, 0.4342, 0.2147], ["C", "4h", 0, 0.1537, 0.5], ["C", "4h", 0, 0.255, 0.5], ["C", "4h", 0, 0.4491, 0.5], ["C", "8j", 0.0733, 0.3039, 0.3386], ["C", "8j", 0.0741, 0.3991, 0.3404], ["O", "4i", 0.202, 0, 0.0113], ["O", "8j", 0.0475, 0.1115, 0.3253]], "relaxed_in": "r²SCAN+rVV10", "starting_structure": "a measured one from the Crystallography Open Database", "slab": {"atoms": 145, "thickness_A": 21.3, "surface_cell": {"a": 5.22, "b": 14.51, "gamma": 90.0}}}, "ground_state": {"method": "r²SCAN+rVV10", "program": "dft", "energy_above_hull_meV_per_atom": 191, "magnetic_order": "none"}, "notes_on_the_results": {"notes": ["The band edges in HSE06 rest on its gap for the crystal, of 2.74 eV. Spin–orbit coupling, which is left out, may narrow this gap, as it does those of UO₃'s forms by 0.4 to 1.0 eV (Wei et al., 2025). Without it, HSE06's gaps for four of those are 0.3 to 1.3 eV wider than the measured ones.", "The values leave out spin–orbit coupling, which takes the crystal's gap from 1.66 to 1.50 eV, and can move both band edges."]}, "run_times": {"this_property": ["The learned potential PET-OMat, first guess at the structure, which DFT may not use (29 atoms): 22 s on 4 vCPUs (AMD EPYC).", "The learned potential PET-OMat, screening and relaxations of candidate slabs, 4 runs: from 3.9 min (at most 128 atoms, 1 face) to 20 min (at most 128 atoms, 13 faces) on 16 vCPUs (AMD EPYC), summing to 39 min.", "r²SCAN+rVV10 relaxation in a fixed cell, 6 runs (cell with vacuum): from 60 s (87 atoms, 8 k-points, 6 steps) to 2.4 min (145 atoms, 4 k-points, 14 steps) on 16 vCPUs (AMD EPYC), summing to 9.3 min.", "r²SCAN+rVV10 single point, 12 runs: from 7 s (29 atoms, 48 k-points) to 51 s (145 atoms, 8 k-points, cell with vacuum) on 16 vCPUs (AMD EPYC), summing to 5.1 min.", "r²SCAN+rVV10 single point with band energies, 4 runs: from 8 s (29 atoms, 36 k-points, bands at 1 k-point) to 88 s (145 atoms, 8 k-points, bands at 18 k-points, cell with vacuum) on 16 vCPUs (AMD EPYC), summing to 4.0 min.", "r²SCAN+rVV10 single point with band energies (29 atoms, 24 k-points, bands at 1 k-point): 14 s on 4 vCPUs (AMD EPYC).", "HSE06 single point with band energies (29 atoms, 36 k-points, bands at 3 k-points): 2.3 min on 16 vCPUs (AMD EPYC).", "HSE06 single point, 3 runs (87 atoms, cell with vacuum): from 10 min (3 k-points) to 61 min (4 k-points) on 16 vCPUs (AMD EPYC), summing to 1.9 h.", "Together these used 46 vCPU-hours.", "These runs were for 3 cuts of its faces together."]}}